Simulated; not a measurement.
{"formula": "Hf2Pt2InBi", "space_group": "I-42d", "property": "band gap under pressure", "method": {"name": "r²SCAN, from cells of slightly less and more volume with the shape and atoms relaxed, at 0 K", "program": "dft", "known_error": "In our tests of r²SCAN on nine mostly stiff crystals without moments, the gap's dE/d ln V was on average 1.0 eV from the measured one and its dE/dP 7 meV per GPa, though a soft crystal's error per GPa can be many times that."}, "notes": ["The slopes leave out spin–orbit coupling, which can change them.", "The remaining notes are on the crystal's structure and ground state.", "In an intermetallic compound, boride, carbide or silicide of a transition metal, the gap in r²SCAN can be too wide as well as too narrow.", "With spin–orbit coupling a gap in r²SCAN is usually too narrow, so it needn't be nearer the real one than the gap without."], "values": {"gap_slope_with_pressure_meV_per_GPa": 10.2, "gap_slope_with_log_volume_eV": -1.42, "least_direct_gap_slope_with_log_volume_eV": -1.42, "hydrostatic_bulk_modulus_GPa": 138}, "structure": {"cell": {"a": 6.408, "c": 12.845}, "sites": [["Hf", "8c", 0, 0, 0.2445], ["Pt", "8d", 0.2455, 0.25, 0.125], ["In", "4a", 0, 0, 0], ["Bi", "4b", 0, 0, 0.5]], "relaxed_in": "r²SCAN", "starting_structure": "a calculated one from the Open Quantum Materials Database"}, "ground_state": {"method": "r²SCAN", "program": "dft", "energy_above_hull_meV_per_atom": 0, "band_gap_eV": 0.9, "band_gap_with_spin_orbit_eV": 0.8, "magnetic_order": "none"}, "notes_on_the_results": {"notes": ["With 2% less and more volume (steps of 0.02 in ln V), and the shape and atoms relaxed, the pressure changes by +2.90 and −2.64 GPa, which is a bulk modulus of 138 GPa. Each 1% of volume changes a by 0.33% and c by 0.35%.", "The r²SCAN gap changes by +28 meV when squeezed and by −29 meV when stretched, so dE/d ln V is −1.42 eV and dE/dP is 10.2 meV per GPa.", "The gap stays direct, so the least direct gap has nearly the same slope."]}, "run_times": {"this_property": ["r²SCAN relaxation in a fixed cell, 5 runs (12 atoms, 147 k-points): from 10 s (1 step) to 26 s (4 steps) on 16 vCPUs (Intel Xeon), summing to 94 s.", "r²SCAN single point with band energies, 3 runs (12 atoms, 5×5×5 k-mesh, bands at 31 k-points): 14 to 19 s each on 4 vCPUs (AMD EPYC), summing to 47 s.", "Together these used 28 vCPU-minutes."]}}